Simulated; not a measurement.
{"formula": "Fe5B6", "space_group": "Cmmm", "property": "Bader charges", "method": {"name": "r²SCAN, with Bader's analysis of the density", "program": "our DFT code", "known_error": "In our tests on over 100 crystals, our DFT code's and VASP's mean charges of an element differed by 0.01 e in the median, and by about 0.3 e at most, in perchlorates, where our DFT code's match a calculation with all the electrons."}, "notes": ["Sites are numbered by element in the order of the structure's list, and are given only where an element's atoms differ by 0.05 e or more.", "A Bader charge is not an oxidation state: in a salt it's usually smaller, and in an alloy it also counts how the atoms share the space.", "Our own script averages the atoms' charges, and gives any maximum of the density on a bond between two like atoms of a non-metal or metalloid to those atoms.", "Electrons between the atoms, as in an electride, count as an atom's unless the density has a maximum there.", "The remaining notes are on the crystal's structure and ground state.", "r²SCAN puts the magnetic metals Cr, Fe and Co too low in energy beside many of their compounds, so one that has been made can seem unstable, most of all where that element is among its competing phases.", "r²SCAN can give a metal moments that are too large, or that the real one lacks, and can choose the wrong order."], "structure": {"cell": {"a": 2.931, "b": 20.336, "c": 2.904}, "sites": [["Fe", "2a", 0, 0, 0], ["Fe", "4i", 0, 0.3828, 0], ["Fe", "4j", 0, 0.1964, 0.5], ["B", "4i", 0, 0.275, 0], ["B", "4j", 0, 0.0898, 0.5], ["B", "4j", 0, 0.4579, 0.5]], "relaxed_in": "r²SCAN", "starting_structure": "a calculated one from the Alexandria database"}, "values": {"mean_charges_e": {"Fe": 0.58, "B": -0.48}, "charges_of_unlike_sites_e": {"Fe1": 0.78, "Fe2": 0.53, "Fe3": 0.52, "B1": -0.52, "B2": -0.46, "B3": -0.46}, "mean_basin_volumes_Å3": {"Fe": 8.7, "B": 7.2}}, "ground_state": {"method": "r²SCAN", "program": "our DFT code", "energy_above_hull_meV_per_atom": 54, "magnetic_order": "ferromagnetic"}, "run_times": {"this_property": ["Our DFT code, r²SCAN single point with Bader charges (11 atoms, 1,008 k-points, spin-polarised): 31 s on 16 vCPUs (AMD EPYC)."]}}